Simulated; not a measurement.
{"formula": "CaPd3Au", "space_group": "Imma", "property": "plasma frequency and Fermi velocity", "method": {"name": "r²SCAN", "program": "The DFT code and BoltzTraP2 26.3.1", "known_error": "In our tests on 28 metals, its plasma frequencies missed the measured ones by 13% in the median and were mostly too high, most of all in the magnets Fe and FeSn, at 1.7 and 2.6 times the measured."}, "notes": ["BoltzTraP2 interpolated the bands from 1352 irreducible k-points. The sums over the Fermi surface are at 300 K, without spin–orbit coupling. The plasma frequency is Drude's, unscreened. All electrons are taken to have one mean free path λ, which isn't calculated. Correlations that make electrons heavier are left out."], "values": {"plasma_frequency_eV": 4.13, "rms_fermi_velocity_1e5_m_per_s": 5.3, "resistivity_times_mean_free_path_1e-16_ohm_m2": 16.6, "lowest_plasma_frequency_eV": 3.23, "highest_plasma_frequency_eV": 4.83, "resistivity_times_mean_free_path_along_best_axis_1e-16_ohm_m2": 11.8, "resistivity_times_mean_free_path_along_worst_axis_1e-16_ohm_m2": 27.8}, "structure": {"cell": {"a": 5.285, "b": 7.444, "c": 9.497}, "sites": [["Ca", "4e", 0, 0.25, 0.4993], ["Pd", "4e", 0, 0.25, 0.2053], ["Pd", "8g", 0.25, 0.5659, 0.25], ["Au", "4a", 0, 0, 0]], "relaxed_in": "r²SCAN", "starting_structure": "a calculated one from the Alexandria database"}, "ground_state": {"method": "r²SCAN", "program": "dft", "energy_above_hull_meV_per_atom": 52, "magnetic_order": "none"}, "notes_on_the_results": {"notes": ["The plasma frequency is 4.83 eV along b, 4.18 along a and 3.23 along c, with a root mean square of 4.13. On their own k-mesh, these sums have 0.44 states per eV and atom at the Fermi level.", "The resistivity times λ is 11.8 × 10⁻¹⁶ Ω m² along b, 16.7 along a and 27.8 along c, with a harmonic mean of 16.6."]}, "run_times": {"this_property": ["r²SCAN single point with band energies, 8 runs (10 atoms, 288 k-points): from 13 s (bands at 200 k-points) to 41 s (bands at 676 k-points) on 16 vCPUs, summing to 3.0 min.", "BoltzTraP2, band interpolation and Boltzmann transport, 4 runs (10 atoms, 7 bands): from 4 s (89 irreducible k-points) to 14 s (1,352 irreducible k-points) on 4 vCPUs (AMD EPYC), summing to 29 s.", "Together these used 51 vCPU-minutes."]}}